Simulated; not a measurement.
{"fragment": "Si3H8", "formula": "Si3H8", "covered_by": "F*, 18 in the cell, or 13.2 a nm²", "face": "C54-TiSi₂(111)", "about": "Part of a network of reactions for the thermal atomic layer deposition of TiSi2 on itself. The slab was cut from the crystal at rev-vdW-DF2's lattice (a = 4.805, b = 8.267, c = 8.541 Å), and is 6.9 Å thick, with its lowest 42% of atoms held and Si outermost. In rev-vdW-DF2 it had the lowest surface energy of 26 endings of 9 low-index faces that aren't polar, each in its smallest cell, at chemical potentials midway between those of the film's equilibria with its two neighbouring solids. In rev-vdW-DF2's tests of this slab with Cl, CO and an adatom, a finer k-mesh than the energies' moved an energy of adsorption by up to 0.01 eV (1.1%), a wider cell (where the site was the same) by 0.006 eV (0.5%), and more held layers by 0.04 eV (3.5%), where the percentages are of those energies' mean size. The film is taken to be this form of the crystal, though it may grow in another, or be amorphous.", "method": "Plane-wave PAW DFT in our DFT code. rev-vdW-DF2 made the structures and vibrations, from starts that learned potentials proposed, and r²SCAN+rVV10, optB88-vdW and RPBE are single points on those structures. optB88-vdW is close kin to rev-vdW-DF2, so their agreement shows little. RPBE has no dispersion, so it binds large fragments too weakly, to the slab and to each other. A star marks what is adsorbed. Energies are electronic, with no zero-point energy unless they say so. PET-MAD ran with D3 dispersion. The slab is Ti24Si48, with its lowest 30 atoms held, in a cell of 1.36 nm² by 27.5 Å, with a dipole correction. Its k-mesh is 2×2 shifted for structures and 3×3 for energies, which are extrapolated from a Gaussian smearing of 0.2 eV. Each energy had a search for lower electronic states. rev-vdW-DF2's also tested for a magnet, and the other methods have spin only where it found one. In a bond or a structure the slab's atoms are marked (s) and the layer's (l), and z is from the slab's highest atom under the layer alone. Atoms count as bonded within 1.22 times the sum of their covalent radii plus 0.1 Å, and hollows of different stacking aren't told apart. Wavenumbers are with the slab held still, so by the reduced mass the stretch of a bond to one of its atoms is too low, by up to about half where that atom is much the lighter. The layer is held still too, so the stretch of a heavy atom's bond to one of its light atoms can be several times too low. The layer's copies are spectators, and whatever the equation names is added to them. Every structure has that same count, which stay whole on the slab but are arranged anew, and its energy is taken against the layer alone, as its own search arranged it, which needn't be the lowest way. What is added can squeeze the spectators into the rest of a small cell, which can cost more than on a wide face at this coverage. Only a metal atom that is added, bare or in a complex, may bond to spectators, and not if one of its ligands is their like. Any other bond to one counts as another species, and so as another step. Whether such a layer would form, or last at a process's temperature, isn't tested here.", "the_layer_alone_in_rev-vdW-DF2": {"copies_by_their_bonds": {"F to 1 Si and 1 Ti": 10, "F to 1 Si": 8}, "it_rebuilds_the_face": "It moves atoms of the slab by up to about 1.6 Å."}, "known_errors": ["Against 9 binding energies of H, O and small molecules on Ru, Rh and Ir, derived from measurements, the mean absolute error was 0.33 eV (29% of the mean size) in rev-vdW-DF2, 0.49 (43%) in r²SCAN+rVV10, 0.33 (29%) in optB88-vdW and 0.29 (25%) in RPBE. In rev-vdW-DF2, all of them were too strong. RPBE's error is mostly that of NH₃ and two alkanes, which it binds too weakly or not at all. In rev-vdW-DF2, 7 differences between them of over 0.2 eV (0.61 on average) were 25% off, and 100% had the right sign. So rev-vdW-DF2 missed our pass mark (0.2 eV and 25%, with differences under 50% off and 85% right in sign). Trends between faces are barely tested. No measured case had a halogen, a precursor or a large ligand, or was on Mo or a compound.", "That check is of clean faces. Among spectators only two values were checked, water's binding among O on Ru and CO's barrier to burning among O on Rh (with 0.44 of a layer, against the measured 0.5), and the mean absolute error was 0.18 eV (20% of the mean size) in rev-vdW-DF2, 0.33 (37%) in r²SCAN+rVV10, 0.18 (21%) in optB88-vdW and 0.27 (30%) in RPBE. These are too few for a pass.", "A lower arrangement may exist. A fragment that is no step's reactant has seldom had such a start.", "Of 161 random states and tops on covered faces, a search twice as long from another seed found one lower by over 0.1 eV for 29 (18%), by 1.12 eV at most, and only a higher one for 25. It found one for 1 of the 2 that had none.", "In 14 random cases with no spin in the narrower cells, VASP's r²SCAN+rVV10 gave the saddles' heights over their two ends within 0.008 eV of this program's on average (1.0% of their mean size), and 0.04 eV at worst."], "search": "The learned potential PET-MAD relaxed 112 starts, and then 144 changes to the lowest. The starts brought the free molecule down onto the layer or into a hole in it, or took its poses from the clean face, so a lower form may lie behind a barrier. Some were set aside, as it broke up (23 starts); one of the slab's atoms left its site (19 starts); a spectator rose out of contact with the slab (2 starts). Another learned potential relaxed the lowest again. DFT relaxed 6 of the proposed structures.", "reaction": "Si3H8(g) → Si3H8*", "its_energy_eV": {"covered": {"rev-vdW-DF2": -0.41, "r²SCAN+rVV10": -0.43, "optB88-vdW": -0.56, "RPBE": 0.26, "range": "0.82 eV, 198% of their mean size (0.15 eV without RPBE)", "signs": "differ, but only by RPBE's"}, "clean": {"rev-vdW-DF2": -0.8, "r²SCAN+rVV10": -0.82, "optB88-vdW": -0.7, "RPBE": 0.42}}, "rise_from_the_clean_face_eV": {"rev-vdW-DF2": 0.39, "r²SCAN+rVV10": 0.39, "optB88-vdW": 0.14, "RPBE": -0.17, "range": "0.56 eV, 206% of their mean size (0.25 eV without RPBE)", "signs": "differ, but only by RPBE's"}, "in_rev-vdW-DF2": {"bonded": "it lies clear of the slab", "bonded_on_the_clean_face": "Si to 1 Si and 1 Ti; H to 1 Si and 1 Ti; H to 1 Ti", "bonds_to_the_slab_Å": "none, and the nearest contact is 3.10 Å", "own_bonds_Å": {"Si1–H2": 1.49, "Si1–H3": 1.49, "Si1–H4": 1.49, "Si1–Si5": 2.34, "Si5–H6": 1.5, "Si5–H7": 1.5, "Si5–Si8": 2.34, "Si8–H9": 1.49, "Si8–H10": 1.5, "Si8–H11": 1.5}, "bader_charge_e": 0.05, "bader_charges_e": {"Si1": 1.98, "Si5": 1.31, "Si8": 1.88}, "work_function_eV": {"the_layer_alone": 6.05, "with_it": 5.91}, "wavenumbers_cm-1": "29 35 41 51 61 73 112 113 167 315 378 412 425 451 551 577 684 686 841 859 896 911 917 919 924 2130 2132 2145 2146 2151 2157 2160 2187", "to_the_nearest_spectators_Å": ["H10–F(l) 2.60", "H3–F(l) 2.63", "H11–F(l) 2.73"], "structure_Å": "Si1 0.00 0.00 4.07; H2 -0.30 0.92 5.20; H3 -0.53 0.60 2.81; H4 -0.68 -1.31 4.31; Si5 2.31 -0.34 3.88; H6 2.84 -0.92 5.15; H7 3.02 0.95 3.63; Si8 2.80 -1.83 2.14; H9 2.17 -3.17 2.35; H10 2.28 -1.29 0.84; H11 4.28 -2.01 1.96; F(l) 0.27 -0.26 -0.47; F(l) -1.69 1.48 0.61; F(l) 6.53 -2.20 0.44"}, "notes": ["Si3H8* is bound differently on the clean face (Si to 1 Si and 1 Ti; H to 1 Si and 1 Ti; H to 1 Ti), so the two faces' values are of unlike states."], "doubts": ["Some of these results are doubtful; see the notes after them."], "notes_on_the_results": {"doubts": ["Si3H8*, with the layer, moves an atom of the slab by about 1.93 Å, so it doesn't simply lie on the face as that was cut.", "On PET-MAD 34 of 112 starts of Si3H8* broke up, so it may split where it reaches the slab, as most of those starts put it in a ready hole in the layer. Its state is only the lowest that stayed whole.", "In rev-vdW-DF2 2 of 5 starts of Si3H8* on the clean face didn't stay as they were. The lowest of those became SiH3SiHSiH3* + H*, 0.03 eV above the given state, which may be short-lived.", "On PET-MAD 20 of 112 starts of Si3H8* on the clean face broke up, so it may split as it lands. Its state is only the lowest that stayed whole.", "The layer itself may not last. In rev-vdW-DF2 a structure of it in which one of the slab's atoms left its site lay 0.96 eV lower, and was set aside."]}, "run_times": ["a search for a fragment's layers with the learned potential PET-MAD (102 atoms): 4,499 s on 16 vCPUs (AMD EPYC).", "anneals by molecular dynamics, and relaxations with a learned potential, and not DFT (90 atoms): 86 s on one shared H100.", "relaxations with a learned potential, and not DFT, 2 runs (90 to 101 atoms): 1 to 2 s each on one shared H100.", "rev-vdW-DF2 relaxation of a slab in our DFT code, 11 runs (90 to 101 atoms): 73 to 395 s each on 16 vCPUs (AMD EPYC, Intel Xeon).", "rev-vdW-DF2 single point on a slab in our DFT code, with a search for lower electronic states, 7 runs (90 to 101 atoms): 28 to 571 s each on 16 vCPUs (AMD EPYC, Intel Xeon).", "a search for a fragment's poses with the learned potential PET-MAD (83 atoms): 1,193 s on 16 vCPUs (AMD EPYC).", "a search for a fragment's poses among spectators with the learned potential PET-MAD (101 atoms): 2,269 s on 16 vCPUs (AMD EPYC).", "r²SCAN+rVV10 single point on a slab in our DFT code, with a search for lower electronic states, 4 runs (90 to 101 atoms): 156 to 517 s each on 16 vCPUs (AMD EPYC, Intel Xeon).", "optB88-vdW single point on a slab in our DFT code, with a search for lower electronic states, 4 runs (90 to 101 atoms): 50 to 121 s each on 16 vCPUs (AMD EPYC, Intel Xeon).", "RPBE single point on a slab in our DFT code, with a search for lower electronic states, 4 runs (90 to 101 atoms): 33 to 53 s each on 16 vCPUs (AMD EPYC).", "rev-vdW-DF2 force constants of an adsorbate by finite differences in our DFT code, 2 runs (101 atoms): 435 to 635 s each on 16 vCPUs (AMD EPYC, Intel Xeon).", "rev-vdW-DF2 relaxation with a molecule's height held in our DFT code, with the learned potential PET-MAD choosing the steps (101 atoms): 120 s on 16 vCPUs (AMD EPYC)."]}